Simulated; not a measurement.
{"formula": "SrNpO2(SeO3)2", "space_group": "P-1", "property": "electric field gradients and quadrupole couplings", "method": {"name": "r²SCAN+U (U = 1 eV on Np)", "program": "dft", "known_error": "In our tests on 74 crystals, none a known magnet or with a U, 83 quadrupole couplings lay typically 10% from the measured ones, but small ones can be far off, and in four salts with nearly degenerate d orbitals Fe's Mössbauer splittings were mostly 1.6 to 3 times too large."}, "notes": ["The gradients are for atoms at rest. Vzz is the tensor's principal value of largest size. A coupling is the size of eQVzz/h, for the isotope's tabulated quadrupole moment Q (Stone, IAEA, INDC(NDS)-0833, 2021). A site's number counts its element's sites in the structure's order.", "Spin–orbit coupling is left out, which can move the gradients at and beside Np. In our tests it moved some heavy elements' by next to nothing, and Bi's in Bi₂Se₃ by over half.", "The gradients are those of the magnetic state, whose order, uneven filling of the orbitals or slight distortion can give a site a gradient or an asymmetry that the structure's symmetry forbids. Where it makes a site's atoms differ, the largest is given. An NQR line leaves out the hyperfine field of that order, which would split it.", "The remaining notes are on the crystal's structure and ground state.", "The ground state's moments on neptunium are the spins alone, without the orbital moments that spin–orbit coupling brings. The real moments on neptunium, and their order, may be quite different, or they may vanish.", "With spin–orbit coupling a gap in r²SCAN+U is usually too narrow, so it needn't be nearer the real one than the gap without.", "r²SCAN+U can choose the wrong magnetic order, or give one to a crystal that really has none."], "caution": "Some of these results are doubtful; see the notes after them.", "structure": {"cell": {"a": 5.718, "b": 6.802, "c": 11.281, "alpha": 104.37, "beta": 93.95, "gamma": 109.71}, "sites": [["Sr", "2i", 0.165, 0.252, 0.4389], ["Np", "2i", 0.3314, 0.7325, 0.836], ["Se", "2i", 0.1982, 0.1885, 0.8768], ["Se", "2i", 0.2295, 0.6957, 0.3418], ["O", "2i", 0.0576, 0.5167, 0.6563], ["O", "2i", 0.0672, 0.6574, 0.9089], ["O", "2i", 0.1789, 0.8975, 0.4424], ["O", "2i", 0.1807, 0.9792, 0.7523], ["O", "2i", 0.3838, 0.4128, 0.8408], ["O", "2i", 0.4056, 0.1948, 0.2415], ["O", "2i", 0.4216, 0.6263, 0.4273], ["O", "2i", 0.4056, 0.135, 0.9702]], "relaxed_in": "r²SCAN+U (U = 1 eV on Np)", "starting_structure": "a guess, made by putting other elements into another crystal's structure, and relaxing or resizing it with learned potentials"}, "values": {"sites": {"Sr": {"Vzz_1e21_V_per_m2": 5.78, "asymmetry": 0.88, "isotope": "87Sr", "quadrupole_coupling_size_MHz": 42.7, "highest_NQR_line_MHz": 6.64}, "Np": {"Vzz_1e21_V_per_m2": null}, "Se1": {"Vzz_1e21_V_per_m2": -34.4, "asymmetry": 0.15}, "Se2": {"Vzz_1e21_V_per_m2": -36.3, "asymmetry": 0.34}, "O1": {"Vzz_1e21_V_per_m2": 11.8, "asymmetry": 0.11, "Vzz_axis": "towards a neighbouring Se", "isotope": "17O", "quadrupole_coupling_size_MHz": 7.29, "highest_NQR_line_MHz": 2.18}, "O2": {"Vzz_1e21_V_per_m2": 2.42, "asymmetry": 0.31, "Vzz_axis": "towards a neighbouring Np", "isotope": "17O", "quadrupole_coupling_size_MHz": 1.5, "highest_NQR_line_MHz": 0.442}, "O3": {"Vzz_1e21_V_per_m2": 13.1, "asymmetry": 0.11, "Vzz_axis": "towards a neighbouring Se", "isotope": "17O", "quadrupole_coupling_size_MHz": 8.14, "highest_NQR_line_MHz": 2.44}, "O4": {"Vzz_1e21_V_per_m2": 13.1, "asymmetry": 0.34, "Vzz_axis": "towards a neighbouring Se", "isotope": "17O", "quadrupole_coupling_size_MHz": 8.13, "highest_NQR_line_MHz": 2.38}, "O5": {"Vzz_1e21_V_per_m2": 12.8, "asymmetry": 0.22, "Vzz_axis": "towards a neighbouring Se", "isotope": "17O", "quadrupole_coupling_size_MHz": 7.91, "highest_NQR_line_MHz": 2.35}, "O6": {"Vzz_1e21_V_per_m2": 3.1, "asymmetry": 0.03, "Vzz_axis": "towards a neighbouring Np", "isotope": "17O", "quadrupole_coupling_size_MHz": 1.92, "highest_NQR_line_MHz": 0.576}, "O7": {"Vzz_1e21_V_per_m2": 13.8, "asymmetry": 0.17, "Vzz_axis": "towards a neighbouring Se", "isotope": "17O", "quadrupole_coupling_size_MHz": 8.56, "highest_NQR_line_MHz": 2.55}, "O8": {"Vzz_1e21_V_per_m2": 13.7, "asymmetry": 0.36, "Vzz_axis": "towards a neighbouring Se", "isotope": "17O", "quadrupole_coupling_size_MHz": 8.46, "highest_NQR_line_MHz": 2.48}}}, "ground_state": {"method": "r²SCAN+U", "program": "dft", "energy_above_hull_meV_per_atom": 16, "magnetic_order": "antiferromagnetic", "kind_of_order_is_decided_in_this_method": false}, "notes_on_the_results": {"notes": ["In 10²¹ V/m², Vzz comes out as +101 (asymmetry 0.26) at Np. That isn't given as a value, since the f shell may be partly filled, and this calculation can't be relied on for which of its orbitals are filled.", "By Löwdin's projections, O3's p orbital along the axis of Vzz holds 1.40 electrons, and the two across it 1.77 each on average; O7's p orbital along the axis of Vzz holds 1.39 electrons, and the two across it 1.78 each on average; O8's p orbital along the axis of Vzz holds 1.38 electrons, and the two across it 1.76 each on average. These counts move charge from anions to cations, so they compare only between sites with like neighbours, and to about 0.03 electron. In our tests such counts followed large changes of a gradient, but not always those of about 10%.", "Where the asymmetry is near 1, Vzz's sign and axis say little.", "The remaining notes are on the crystal's structure and ground state.", "The magnetic order is undecided, since the lowest states are too close to rank with confidence.", "The gap depends on the order: in r²SCAN+U and on the same k-points, another state, with a net moment of 1.0 μB per formula unit, has a gap that is 0.09 eV narrower.", "The electrons with a U may settle in several states, and this is the lowest that a search found in this cell."]}, "run_times": {"this_property": ["r²SCAN+U single point with electric field gradients (24 atoms, 120 k-points, spin-polarised): 4.9 min on 16 vCPUs (Intel Xeon).", "r²SCAN+U single point (24 atoms, 120 k-points, spin-polarised): 6.4 min on 16 vCPUs (Intel Xeon).", "Together these used 3.0 vCPU-hours."]}}